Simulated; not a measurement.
{"formula": "TaNbWMn", "space_group": "P4mm", "property": "Bader charges", "method": {"name": "r²SCAN, with Bader's analysis of the density", "program": "our DFT code", "known_error": "In our tests on over 100 crystals, our DFT code's and VASP's mean charges of an element differed by 0.01 e in the median, and by about 0.3 e at most, in perchlorates, where our DFT code's match a calculation with all the electrons."}, "notes": ["A Bader charge is not an oxidation state: in a salt it's usually smaller, and in an alloy it also counts how the atoms share the space.", "Our own script averages the atoms' charges, and gives any maximum of the density on a bond between two like atoms of a non-metal or metalloid to those atoms.", "Electrons between the atoms, as in an electride, count as an atom's unless the density has a maximum there.", "The values leave out spin–orbit coupling."], "structure": {"cell": {"a": 3.146, "c": 6.307}, "sites": [["Ta", "1a", 0, 0, 0], ["Nb", "1a", 0, 0, 0.479], ["W", "1b", 0.5, 0.5, 0.739], ["Mn", "1b", 0.5, 0.5, 0.2388]], "relaxed_in": "r²SCAN", "starting_structure": "a calculated one from the Alexandria database"}, "values": {"mean_charges_e": {"Ta": 0.7, "Nb": 0.73, "W": -0.78, "Mn": -0.65}, "mean_basin_volumes_Å3": {"Ta": 14.9, "Nb": 14.3, "W": 18.8, "Mn": 14.5}}, "ground_state": {"method": "r²SCAN", "program": "our DFT code", "energy_above_hull_meV_per_atom": 91, "magnetic_order": "none"}, "run_times": {"this_property": ["Our DFT code, r²SCAN single point with Bader charges (4 atoms, 3,388 k-points): 32 s on 4 vCPUs (AMD EPYC)."]}}